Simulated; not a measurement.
{"material": "amorphous SiO₂/largely crystalline HfO₂ with an oxide layer of 50% Ta and 50% Zr, at 10.9×10¹⁴ cations/cm²", "family": "thinner and thicker dipole layers between amorphous silica and largely crystalline hafnia", "design": {"dopant": "Ta", "codopant": "Zr", "share": 50, "cations": 12}, "added_cations_1e14_per_cm2": {"Ta": 5.44, "Zr": 5.44}, "method": "Learned potentials made this structure. NEP89 quenched the two films, and PET-MAD relaxed them, and then, with every mass set to 25 u, melted the middle of the stack at 5000 K, held it at 3200 K for 4.5 ps, cooled it to 1400 K in 9 ps and then to 100 K, and relaxed it. r²SCAN at 500 eV (PAW, Γ point, dipole correction) then relaxed it for up to 12 steps, towards 0.12 eV/Å. Atoms tagged 0 stayed where the potentials put them, and those tagged 2 moved as one body. The undoped stacks' and crystalline oxides' values were calculated beforehand in the DFT code, with the same PAW files. A threshold shift is the vacuum step of a blank, which is the same stack with a layer of HfO₂, less this stack's. The blank's layer has as many cations as this one. What HSE06 adds to the blank is taken from a blank with eight. No cell was tested for whether bonds still join the silica to the hafnia.", "check_against_measurements": "At this dose the method failed its check. With La, Al and Y, mean shifts from the blank were 0.37 V off, where predicting no shift gives 0.29, though the three came out in the measured order. From the stack with no layer, which wasn't the check's zero, they were 0.20 V off. The measured values were interpolated or scaled from other doses, and the other elements and quantities are unchecked at this one. Measured with Ta alone, in other stacks: about +0.1 V from a cap of unknown dose (Sato et al., VLSI Symposium 2008). No measured shift was compared for Zr.", "limits": "There is no silicon channel, gate metal or fixed charge, and the layer was put at the interface by hand. The potentials have no explicit long-range electrostatics. PET-MAD's energies favour large dipoles more than r²SCAN's do, so it probably exaggerates differences between layers. The slab's free faces can set its gap. The melt's height is fixed by an assumed volume for each oxide, which the added thickness mostly repeats.", "note": "This is one small glass. Its step scatters from glass to glass by 0.6 to 1.2 V, depending on the layer, so only the mean of many is a prediction. A state's shares are as the DFT code divides it among the atoms, and another division would give other shares.", "zero_of_the_shifts": "The blank only adds HfO₂ to HfO₂, which should shift nothing, yet its vacuum step lies 0.41 ± 0.05 V from that of the stack with no layer, for an unknown cause. So the zero of these shifts is unsure by about that much, and those from the blank were mostly more negative than the measured ones. This layer's mean shift is negative from the blank and positive from the stack with no layer, so the calculation doesn't show which way it moves a threshold.", "threshold_shift_of_all_cells_V": {"mean": -0.177, "standard_error": 0.065, "cells": 128, "mean_from_the_stack_with_no_layer": 0.232}, "r2SCAN": {"vacuum_step_hafnia_less_silica_eV": -0.756, "slab_gap_eV": 4.137, "highest_filled_state_shares": {"O": 0.95, "Si": 0.0, "Hf": 0.03, "Zr": 0.02, "Ta": 0.01}, "lowest_empty_state_shares": {"O": 0.34, "Si": 0.02, "Hf": 0.0, "Zr": 0.04, "Ta": 0.6}, "threshold_shift_V": -0.9, "largest_force_left_eV_per_angstrom": 0.072, "dopants": {"Ta": {"effective_coordination_number": 5.04, "oxygen_bond_angstrom": 1.939, "share_of_its_oxygens_on_Si": 0.37, "share_of_its_oxygens_on_Hf": 0.11}, "Zr": {"effective_coordination_number": 4.99, "oxygen_bond_angstrom": 2.073, "share_of_its_oxygens_on_Si": 0.08, "share_of_its_oxygens_on_Hf": 0.38}}, "Si_O_Si_bridges": 42, "oxygens_on_one_Si": 12, "O_O_bonds": 0}, "structure_from_the_learned_potentials": {"cell_angstrom": [10.5, 10.5, 31.0], "elements": "O O O O O O O O Si O Si O O O Si O Si O O Si O Si O O Si Si Si O O O Si O O O Si O Si O O O Si O O O O O O O O Si Si Si Si O Si O O O O Si O O Si O Si O Si O O O Si Si Hf O O Hf Hf O O O O Hf O O O O O Hf O Hf O O O O Hf O O Hf O Hf O Hf O O O O O O Hf O O O O Hf Hf Hf O Hf O O Hf O O O Hf O Hf O O O Hf Hf O O Hf O Hf O O O Hf O Hf O Zr O O O Ta O O O Zr Zr O Zr Ta O O O O O O O O Ta O O O O O Zr Ta Ta Zr Ta O O O O O O O", "tags": "001010101101101100101000000111100101010101101000101000101111001110101011212122221212212111121121211212122211222212112122112122122122112111121211111111111111111111111111111111111111111", "positions_angstrom": [[5.346, 7.885, 5.513], [6.791, 5.822, 5.913], [6.796, 2.271, 9.841], [0.037, 2.566, 6.729], [2.583, 4.083, 12.206], [3.437, 4.273, 8.148], [9.199, 7.252, 10.497], [1.665, 0.792, 5.76], [3.657, 8.195, 11.475], [8.784, 2.671, 16.188], [1.586, 2.216, 6.523], [7.488, 5.331, 10.073], [0.442, 9.718, 13.609], [2.336, 8.826, 7.259], [7.854, 1.077, 9.453], [1.732, 3.49, 9.875], [7.77, 0.373, 6.361], [4.191, 5.452, 5.889], [7.089, 7.06, 12.167], [1.474, 7.513, 7.735], [5.561, 3.602, 11.756], [8.383, 5.905, 6.183], [7.542, 0.557, 7.957], [5.347, 9.317, 7.709], [9.937, 8.491, 5.973], [5.214, 8.133, 8.824], [2.143, 9.734, 5.898], [1.713, 9.881, 15.917], [3.305, 6.652, 11.803], [4.008, 8.334, 9.877], [0.332, 9.396, 15.193], [5.153, 6.782, 7.908], [8.458, 3.424, 8.048], [9.07, 1.214, 12.423], [2.932, 2.97, 8.963], [2.423, 9.14, 11.876], [5.375, 6.476, 6.311], [5.494, 1.058, 11.769], [8.534, 5.994, 7.808], [2.568, 0.743, 13.548], [9.028, 3.075, 6.55], [5.944, 7.772, 14.682], [10.464, 3.168, 11.615], [8.937, 9.77, 6.062], [0.767, 5.669, 11.423], [9.098, 7.178, 5.436], [3.725, 9.862, 5.457], [1.899, 6.135, 6.956], [7.579, 10.457, 10.614], [8.52, 4.809, 8.918], [3.168, 5.463, 12.878], [2.922, 4.879, 6.717], [5.168, 9.394, 6.08], [10.449, 7.977, 7.427], [1.24, 4.104, 11.277], [0.84, 8.941, 5.194], [6.601, 7.87, 9.702], [0.922, 0.671, 11.416], [9.407, 1.502, 9.792], [10.129, 1.616, 11.259], [6.382, 10.398, 5.647], [2.355, 1.893, 7.909], [1.614, 10.328, 12.634], [4.136, 2.334, 9.821], [6.276, 8.105, 13.146], [8.192, 1.866, 5.853], [5.441, 2.346, 10.755], [2.261, 3.598, 5.925], [1.249, 7.144, 9.327], [8.988, 4.465, 5.698], [0.045, 6.376, 10.144], [7.573, 6.915, 10.603], [3.951, 2.424, 25.381], [1.667, 5.888, 20.252], [2.662, 4.177, 25.751], [5.482, 7.765, 20.585], [1.285, 4.176, 24.281], [0.163, 9.426, 23.985], [7.943, 5.919, 23.791], [7.938, 9.421, 23.79], [9.084, 5.257, 17.391], [3.948, 9.424, 25.382], [0.866, 7.773, 18.17], [5.416, 5.925, 23.984], [5.102, 7.674, 25.802], [1.58, 2.336, 20.135], [2.689, 9.424, 23.799], [5.263, 3.902, 19.873], [3.009, 0.979, 17.551], [0.334, 4.209, 20.479], [6.853, 4.282, 21.991], [7.907, 7.673, 25.743], [6.792, 0.654, 22.192], [4.159, 2.052, 19.98], [1.285, 7.677, 24.283], [9.34, 7.714, 21.783], [2.657, 0.674, 25.753], [2.877, 9.394, 21.709], [4.249, 9.416, 20.135], [3.953, 5.924, 25.379], [9.264, 0.648, 21.754], [6.536, 4.175, 24.276], [4.09, 3.999, 21.647], [10.348, 7.677, 25.806], [5.104, 4.174, 25.804], [2.659, 7.677, 25.755], [1.491, 7.76, 22.064], [1.604, 4.097, 22.129], [9.196, 9.424, 25.374], [2.693, 5.928, 23.798], [0.166, 2.426, 23.985], [5.412, 9.426, 23.986], [1.597, 9.461, 20.066], [9.198, 2.425, 25.375], [5.486, 0.592, 20.614], [0.204, 0.667, 20.327], [5.099, 0.675, 25.806], [2.934, 2.311, 21.692], [7.906, 0.677, 25.739], [10.346, 0.675, 25.803], [0.351, 7.592, 20.334], [6.753, 9.469, 20.2], [7.909, 4.177, 25.752], [4.024, 7.663, 21.999], [6.529, 0.676, 24.274], [7.94, 2.433, 23.791], [8.178, 9.409, 21.632], [0.168, 5.927, 23.99], [10.35, 4.173, 25.805], [1.496, 0.623, 22.069], [1.283, 0.676, 24.281], [9.198, 5.923, 25.377], [0.294, 0.281, 18.267], [9.439, 9.385, 19.824], [6.532, 7.676, 24.273], [6.759, 7.704, 22.191], [3.096, 5.813, 21.661], [9.658, 5.876, 20.052], [7.043, 4.241, 18.625], [2.691, 2.422, 23.799], [8.213, 5.921, 21.665], [5.413, 2.426, 23.986], [8.067, 2.507, 21.673], [0.388, 3.626, 18.39], [2.377, 2.866, 18.112], [7.16, 6.641, 20.019], [4.648, 2.591, 14.746], [5.902, 7.031, 17.278], [10.385, 6.642, 16.875], [1.388, 5.485, 16.788], [0.36, 3.033, 14.184], [9.453, 2.526, 20.088], [2.198, 9.602, 17.937], [8.823, 3.165, 18.1], [7.189, 4.553, 14.405], [8.874, 3.333, 14.43], [1.212, 4.434, 15.134], [4.583, 5.214, 13.594], [2.234, 2.991, 16.049], [6.63, 2.289, 20.261], [3.888, 4.024, 18.42], [8.251, 1.093, 18.23], [9.957, 5.163, 15.098], [9.574, 10.051, 16.01], [4.078, 0.611, 22.08], [5.721, 3.676, 13.687], [7.148, 2.156, 13.591], [9.369, 4.198, 21.925], [8.837, 7.784, 17.634], [7.218, 9.464, 13.295], [6.993, 9.572, 17.131], [7.453, 6.25, 18.108], [7.242, 0.575, 12.406], [8.914, 9.941, 17.816], [3.333, 1.118, 15.338], [5.53, 8.74, 16.358], [4.96, 8.59, 12.344], [4.762, 10.263, 15.418], [10.04, 4.984, 9.441], [4.65, 5.944, 20.222], [2.115, 5.71, 14.081], [3.906, 8.738, 17.399], [0.124, 7.788, 15.391]]}, "structure_after_r2SCAN": {"cell_angstrom": [10.5, 10.5, 31.0], "elements": "O O O O O O O O Si O Si O O O Si O Si O O Si O Si O O Si Si Si O O O Si O O O Si O Si O O O Si O O O O O O O O Si Si Si Si O Si O O O O Si O O Si O Si O Si O O O Si Si Hf O O Hf Hf O O O O Hf O O O O O Hf O Hf O O O O Hf O O Hf O Hf O Hf O O O O O O Hf O O O O Hf Hf Hf O Hf O O Hf O O O Hf O Hf O O O Hf Hf O O Hf O Hf O O O Hf O Hf O Zr O O O Ta O O O Zr Zr O Zr Ta O O O O O O O O Ta O O O O O Zr Ta Ta Zr Ta O O O O O O O", "tags": "001010101101101100101000000111100101010101101000101000101111001110101011212122221212212111121121211212122211222212112122112122122122112111121211111111111111111111111111111111111111111", "positions_angstrom": [[5.346, 7.885, 5.513], [6.791, 5.822, 5.913], [6.794, 2.199, 9.858], [0.037, 2.566, 6.729], [2.59, 4.019, 12.174], [3.437, 4.273, 8.148], [9.19, 7.227, 10.49], [1.665, 0.792, 5.76], [3.634, 8.112, 11.47], [8.795, 2.287, 15.983], [1.586, 2.216, 6.523], [7.467, 5.306, 10.05], [0.314, 9.508, 13.5], [2.336, 8.826, 7.259], [7.881, 1.041, 9.458], [1.716, 3.48, 9.853], [7.77, 0.373, 6.361], [4.191, 5.452, 5.889], [7.049, 6.964, 12.117], [1.474, 7.513, 7.735], [5.547, 3.412, 11.83], [8.383, 5.905, 6.183], [7.542, 0.557, 7.957], [5.347, 9.317, 7.709], [9.937, 8.491, 5.973], [5.214, 8.133, 8.824], [2.143, 9.734, 5.898], [1.532, 9.498, 15.833], [3.334, 6.575, 11.879], [3.992, 8.254, 9.869], [0.168, 9.067, 15.061], [5.153, 6.782, 7.908], [8.458, 3.424, 8.048], [8.989, 1.311, 12.427], [2.932, 2.97, 8.963], [2.36, 9.024, 11.82], [5.375, 6.476, 6.311], [5.479, 0.858, 11.65], [8.534, 5.994, 7.808], [2.476, 0.54, 13.553], [9.028, 3.075, 6.55], [5.855, 7.545, 14.576], [10.469, 3.156, 11.604], [8.937, 9.77, 6.062], [0.781, 5.653, 11.413], [9.098, 7.178, 5.436], [3.725, 9.862, 5.457], [1.899, 6.135, 6.956], [7.674, 10.383, 10.589], [8.52, 4.809, 8.918], [3.187, 5.353, 12.925], [2.922, 4.879, 6.717], [5.168, 9.394, 6.08], [10.449, 7.977, 7.427], [1.246, 4.088, 11.262], [0.84, 8.941, 5.194], [6.614, 7.874, 9.677], [0.84, 0.593, 11.435], [9.416, 1.518, 9.788], [10.105, 1.607, 11.27], [6.382, 10.398, 5.647], [2.355, 1.893, 7.909], [1.518, 10.173, 12.609], [4.13, 2.311, 9.81], [6.24, 7.996, 13.096], [8.192, 1.866, 5.853], [5.427, 2.23, 10.753], [2.261, 3.598, 5.925], [1.244, 7.134, 9.323], [8.988, 4.465, 5.698], [0.048, 6.365, 10.146], [7.564, 6.889, 10.571], [3.631, 2.045, 25.222], [1.36, 5.516, 20.094], [2.342, 3.798, 25.592], [5.164, 7.39, 20.422], [0.966, 3.797, 24.122], [-0.156, 9.047, 23.826], [7.623, 5.54, 23.631], [7.618, 9.042, 23.631], [8.857, 4.872, 17.17], [3.628, 9.045, 25.223], [0.62, 7.454, 18.002], [5.097, 5.546, 23.824], [4.782, 7.295, 25.643], [1.277, 1.963, 20.031], [2.37, 9.045, 23.639], [5.027, 3.55, 19.766], [2.829, 0.593, 17.462], [0.029, 3.848, 20.32], [6.527, 3.914, 21.783], [7.588, 7.294, 25.584], [6.472, 0.275, 22.03], [3.829, 1.706, 19.814], [0.965, 7.298, 24.124], [9.035, 7.339, 21.604], [2.337, 0.295, 25.594], [2.563, 9.018, 21.56], [3.908, 9.046, 19.964], [3.634, 5.545, 25.22], [8.946, 0.269, 21.595], [6.217, 3.796, 24.117], [3.784, 3.629, 21.506], [10.028, 7.298, 25.647], [4.784, 3.796, 25.644], [2.34, 7.298, 25.595], [1.188, 7.366, 21.9], [1.294, 3.73, 21.974], [8.876, 9.045, 25.215], [2.374, 5.549, 23.638], [-0.154, 2.047, 23.826], [5.092, 9.047, 23.827], [1.281, 9.083, 19.939], [8.878, 2.046, 25.216], [5.163, 0.218, 20.453], [-0.088, 0.301, 20.198], [4.78, 0.296, 25.646], [2.636, 1.953, 21.564], [7.586, 0.298, 25.58], [10.027, 0.296, 25.644], [0.049, 7.221, 20.153], [6.428, 9.098, 20.06], [7.589, 3.798, 25.593], [3.724, 7.302, 21.849], [6.21, 0.297, 24.114], [7.62, 2.054, 23.632], [7.856, 9.03, 21.478], [-0.151, 5.548, 23.831], [10.031, 3.794, 25.646], [1.18, 0.244, 21.926], [0.963, 0.297, 24.122], [8.878, 5.544, 25.218], [0.064, -0.082, 18.138], [9.13, 9.02, 19.657], [6.212, 7.297, 24.114], [6.45, 7.325, 22.027], [2.783, 5.452, 21.512], [9.335, 5.505, 19.854], [6.862, 3.855, 18.493], [2.372, 2.043, 23.64], [7.9, 5.556, 21.497], [5.094, 2.047, 23.826], [7.766, 2.127, 21.5], [0.163, 3.245, 18.258], [2.237, 2.446, 18.11], [6.844, 6.269, 19.863], [4.574, 2.372, 14.799], [5.71, 6.616, 17.109], [10.13, 6.276, 16.641], [1.194, 5.192, 16.761], [0.399, 2.784, 14.117], [9.16, 2.143, 19.93], [1.978, 9.17, 17.828], [8.647, 2.78, 17.898], [7.197, 4.276, 14.425], [8.886, 3.028, 14.267], [1.224, 4.162, 15.123], [4.595, 5.046, 13.627], [2.147, 2.693, 16.057], [6.322, 1.889, 20.104], [3.709, 3.686, 18.281], [8.03, 0.745, 18.004], [9.936, 4.889, 14.965], [9.378, 9.693, 15.852], [3.767, 0.241, 21.92], [5.671, 3.471, 13.767], [7.002, 1.887, 13.618], [9.052, 3.83, 21.754], [8.635, 7.393, 17.434], [7.225, 9.315, 13.274], [6.78, 9.176, 17.108], [7.262, 5.852, 17.973], [7.197, 0.428, 12.38], [8.728, 9.591, 17.658], [3.267, 0.855, 15.338], [5.343, 8.367, 16.291], [4.949, 8.559, 12.293], [4.629, 9.946, 15.381], [10.039, 4.979, 9.437], [4.341, 5.574, 20.102], [2.142, 5.512, 14.149], [3.701, 8.333, 17.294], [-0.064, 7.461, 15.18]]}, "run_times": ["melt and quench of 2 cells with the learned potential PET-MAD, 64 runs (183 atoms): 2,191 to 5,471 s each on 4 vCPUs (AMD EPYC, Intel Xeon).", "r²SCAN relaxation, 128 runs (183 atoms): 156 to 1,100 s each on 16 vCPUs (AMD EPYC, Intel Xeon).", "HSE06 single point, 4 runs (183 atoms): 549 to 808 s each on 16 vCPUs (AMD EPYC)."]}